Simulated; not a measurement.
{"formula": "Sr2Cu4AgSb3", "space_group": "P-4m2", "property": "Mössbauer parameters", "of": {"nucleus": "121Sb"}, "method": {"name": "r²SCAN", "program": "dft", "known_error": "In our tests its isomer shifts missed 16 measured ones by 0.5 mm/s on average, and its quadrupole couplings missed 83 measured ones of various elements, three of them Sb's, by 10% in the median."}, "notes": ["The parameters are for atoms at rest. Velocities are for the γ ray of 37.13 keV. The coupling is eQVzz, for the ground level's tabulated quadrupole moment Q of −543 mb (Stone, IAEA, INDC(NDS)-0833, 2021). A site's number counts its element's sites in the structure's order.", "The isomer shift is against InSb, from the density at the nucleus by a straight line that is fitted to the measured shifts of 16 sites. In our tests that line put InSb itself at +0.47 mm/s, and not at zero. How well it ranks similar crystals hasn't been tested.", "Spin–orbit coupling is left out, which can move the gradients at and beside Sb. In our tests it moved some heavy elements' by next to nothing, and Bi's in Bi₂Se₃ by over half."], "structure": {"cell": {"a": 4.488, "c": 10.702}, "sites": [["Sr", "2g", 0, 0.5, 0.2453], ["Cu", "1a", 0, 0, 0], ["Cu", "1b", 0.5, 0.5, 0], ["Cu", "2g", 0, 0.5, 0.6274], ["Ag", "1c", 0.5, 0.5, 0.5], ["Sb", "1d", 0, 0, 0.5], ["Sb", "2g", 0, 0.5, 0.8668]], "relaxed_in": "r²SCAN", "starting_structure": "a calculated one from the Alexandria database"}, "values": {"sites": {"Sb1": {"isomer_shift_mm_per_s": 1.12, "quadrupole_coupling_mm_per_s": 8.0, "Vzz_1e21_V_per_m2": -18.2, "asymmetry": 0, "Vzz_axis": "along c"}, "Sb2": {"isomer_shift_mm_per_s": 1.7, "quadrupole_coupling_mm_per_s": -1.81, "Vzz_1e21_V_per_m2": 4.14, "asymmetry": 0.37, "Vzz_axis": "along c (towards a neighbouring Cu)"}}, "mean_isomer_shift_mm_per_s": 1.5}, "ground_state": {"method": "r²SCAN", "program": "dft", "energy_above_hull_meV_per_atom": 48, "magnetic_order": "none"}, "notes_on_the_results": {"notes": ["By Löwdin's projections, Sb1's valence shell holds 1.60 s and 4.01 p electrons, of which the p orbital along the axis of Vzz holds 1.40 electrons, and the two across it 1.31 each on average; Sb2's valence shell holds 1.54 s and 4.05 p electrons, of which the p orbital along the axis of Vzz holds 1.33 electrons, and the two across it 1.36 each on average. These counts move charge from anions to cations, so they compare only between sites with like neighbours, and to about 0.03 electron. In our tests an imbalance of under 0.2 electron followed the gradient poorly. In a few test crystals an s electron was worth about −19 mm/s of shift, and a p electron +1."]}, "run_times": {"this_property": ["r²SCAN single point with electric field gradients (10 atoms, 1,960 k-points): 49 s on 16 vCPUs (Intel Xeon).", "r²SCAN single point with electric field gradients (10 atoms, 800 k-points): 71 s on 4 vCPUs (AMD EPYC).", "r²SCAN single point (10 atoms, 384 k-points): 47 s on 4 vCPUs (AMD EPYC).", "Together these used 21 vCPU-minutes."]}}